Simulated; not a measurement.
{"formula": "Fe2RuPt9", "space_group": "P4/mmm", "property": "altermagnetism and spin splitting", "method": {"name": "r²SCAN", "program": "dft", "known_error": "Its classing of a given order agreed with a second analysis for all 137 antiferromagnets in our tests, so it is as sure as the calculated order and structure."}, "notes": ["The values leave out spin–orbit coupling.", "The remaining notes are on the crystal's structure and ground state.", "r²SCAN puts the magnetic metals Cr, Fe and Co too low in energy beside many of their compounds, so one that has been made can seem unstable, most of all where that element is among its competing phases.", "The magnetic orders were compared without spin–orbit coupling, which is strong on Ru, and can change which is lowest.", "r²SCAN can give a metal moments that are too large, or that the real one lacks, and can choose the wrong order."], "values": {"is_altermagnet": false, "largest_spin_moment_within_a_sphere_μB": 3.59}, "structure": {"cell": {"a": 3.903, "c": 11.65}, "sites": [["Fe", "2g", 0, 0, 0.3343], ["Ru", "1a", 0, 0, 0], ["Pt", "1c", 0.5, 0.5, 0], ["Pt", "2e", 0, 0.5, 0.5], ["Pt", "2h", 0.5, 0.5, 0.3354], ["Pt", "4i", 0, 0.5, 0.1705]], "relaxed_in": "r²SCAN", "starting_structure": "a calculated one from the Alexandria database"}, "ground_state": {"method": "r²SCAN", "program": "dft", "energy_above_hull_meV_per_atom": 29, "magnetic_order": "antiferromagnetic"}, "notes_on_the_results": {"notes": ["In the calculated order, spins are parallel out to 3.86 Å, and opposed in all of the Fe–Fe pairs at 3.90 Å and in all of the Ru–Ru pairs at 3.90 Å. The real crystal's pattern can be another.", "It isn't an altermagnet, since a translation takes one spin's atoms to the other's, which makes the two spins' bands the same at every k-point. None of the orders that were searched is one."]}}